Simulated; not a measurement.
{"formula": "BaV2O4(SeO3)2·H2O", "space_group": "P2_1/c", "property": "refractive index and optical absorption", "method": {"name": "r²SCAN by independent particles, moved to HSE06's gap, without excitons, local fields, phonons or spin–orbit coupling", "program": "dft", "known_error": "In our tests on 54 crystals with direct gaps over 1.2 eV, it missed the refractive index measured below the gap by 3% on average, while Abbe numbers were about a quarter too high, and absorption near the edge was often only half the measured."}, "notes": ["The onsets share the error of HSE06's gap. In our tests on 25 oxides of early transition metals to which it gave 2 to 4 eV, HSE06 missed the measured gap, mostly an edge of absorption, by 0.4 eV on average, and was usually too wide.", "Coordinates of k are in the reciprocal axes of the conventional cell.", "The remaining notes are on the crystal's structure and ground state.", "The gap in r²SCAN is typically 20 to 30% too narrow, by our tests."], "values": {"refractive_index_at_long_wavelengths": 2.02, "electronic_permittivity": 4.07, "refractive_index_at_589_nm": 2.13, "refractive_index_at_589_nm_by_polarisation": {"at 38° from c": 1.98, "at 36° from a": 2.13, "along b": 2.26}, "birefringence_at_long_wavelengths": 0.178, "birefringence_at_589_nm": 0.275, "abbe_number": null, "onset_of_direct_absorption_at_1_per_μm_eV": 2.75, "onset_above_band_gap_eV": 0.13, "onset_of_direct_absorption_at_10_per_μm_eV": 3.76, "direct_absorption_at_589_nm_per_μm": 0, "efficiency_of_an_ideal_solar_cell_0.5_μm_thick_by_direct_absorption_percent": 7.9}, "structure": {"cell": {"a": 10.981, "b": 5.071, "c": 17.965, "beta": 91.75}, "sites": [["Ba", "4e", 0.1698, 0.2144, 0.4533], ["V", "4e", 0.0475, 0.2313, 0.1928], ["V", "4e", 0.4566, 0.2345, 0.8142], ["H", "4e", 0.4012, 0.1455, 0.0745], ["H", "4e", 0.4113, 0.0496, 0.5689], ["Se", "4e", 0.1563, 0.7609, 0.6081], ["Se", "4e", 0.2706, 0.7495, 0.8067], ["O", "4e", 0.0327, 0.5453, 0.6187], ["O", "4e", 0.0286, 0.5568, 0.2385], ["O", "4e", 0.0722, 0.0463, 0.5965], ["O", "4e", 0.1454, 0.6978, 0.8547], ["O", "4e", 0.1891, 0.1795, 0.2132], ["O", "4e", 0.1868, 0.7055, 0.5195], ["O", "4e", 0.3173, 0.0429, 0.8497], ["O", "4e", 0.365, 0.5289, 0.8543], ["O", "4e", 0.3663, 0.2005, 0.5499], ["O", "4e", 0.4423, 0.6934, 0.6209], ["O", "4e", 0.4791, 0.517, 0.2494]], "relaxed_in": "r²SCAN", "starting_structure": "a calculated one from the Materials Project"}, "ground_state": {"method": "r²SCAN", "program": "dft", "energy_above_hull_meV_per_atom": 0, "magnetic_order": "none"}, "notes_on_the_results": {"notes": ["Every transition is moved up by 0.96 eV, which makes the least direct gap 2.69 eV, as in HSE06. The band gap in HSE06 is 2.62 eV, and without phonons nothing is absorbed between the two.", "The transition across r²SCAN's least direct gap, at the zone-boundary point k = (0.5, 0, 0), is weak: its Kane energy 2|p|²/m is 0.02 eV, as a mean over polarisations. That is summed over the 2 transitions within about 0.03 eV of the lowest. The first transition at that point whose mean Kane energy is 1 eV or more lies 0.18 eV higher.", "Some polarisation reaches 1 per μm at 2.71 eV, and at 3.32 eV all of them do, a spread of 0.61 eV. The first polarisation lies along b and the last at 41° from c, 90° apart.", "Up to 10 eV, the mean ε₂, smoothed by 0.1 eV, has peaks of 3.2 at 4.5 eV, 3.3 at 5.3 eV and 4.1 at 7.9 eV.", "The mean index rises by 0.1273 from 656 to 486 nm, for an Abbe number of 8.8, which doesn't count, since the crystal absorbs at or near those wavelengths.", "Sunlight (AM1.5G) offers 4.8 mA/cm² above the band gap of 2.62 eV, of which a film 500 nm thick on a mirror, with no reflection at its front, absorbs 3.7 by direct transitions. With only the radiative loss of a perfect absorber with that gap, a film's efficiency would be 7.9%."]}, "run_times": {"this_property": ["HSE06 single point with band energies (72 atoms, 8 k-points, bands at 5 k-points): 1.7 min on 32 vCPUs (Intel Xeon).", "r²SCAN single point with independent-particle optics (72 atoms, 16 k-points, 8-point k-mesh for the optics, 545 bands, k·p interpolation between the k-points): 75 s on 16 vCPUs (AMD EPYC).", "r²SCAN single point with independent-particle optics (72 atoms, 16 k-points, 1 k-point for the optics, 161 empty bands): 50 s on 16 vCPUs (AMD EPYC).", "Together these used 88 vCPU-minutes."]}}